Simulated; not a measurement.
{"formula": "NaAcPdO3", "space_group": "Immm", "property": "effective masses", "method": {"name": "r²SCAN without spin–orbit coupling or phonons, as the bare bands' conductivity masses, averaged over each edge's carriers at 300 K", "program": "The DFT code and BoltzTraP2 26.3.1"}, "notes": ["A carrier's mass is the harmonic mean over directions.", "The distance to the next band is the least at one k-point, among the states within 0.1 eV of the edge.", "Coordinates of k are in the reciprocal axes of the conventional cell."], "caution": "Some of these results are doubtful; see the notes after them.", "structure": {"cell": {"a": 4.068, "b": 6.54, "c": 12.645}, "sites": [["Na", "4i", 0, 0, 0.3819], ["Pd", "4g", 0, 0.2561, 0], ["Ac", "4j", 0.5, 0, 0.1702], ["O", "4h", 0, 0.273, 0.5], ["O", "8l", 0, 0.2547, 0.1621]], "relaxed_in": "r²SCAN", "starting_structure": "a calculated one from the Alexandria database"}, "values": {"electron_mass_mₑ": 0.52, "electron_masses_by_direction_mₑ": {"along a": 0.18, "along c": 7.2, "along b": 8.1}, "electron_density_of_states_mass_mₑ": 2.3, "effective_density_of_conduction_states_at_300_K_per_cm3": 8.7e+19, "conduction_bottom_at": "Γ", "distance_to_the_next_conduction_band_eV": 0.12, "hole_mass_mₑ": 1.2, "hole_masses_by_direction_mₑ": {"along b": 0.49, "along a": 2.8, "along c": 30}, "hole_density_of_states_mass_mₑ": 6.1, "effective_density_of_valence_states_at_300_K_per_cm3": 3.8e+20, "valence_top_at": "near k = (0.35, 0, 0.38)", "distance_to_the_next_valence_band_eV": 0.0}, "ground_state": {"method": "r²SCAN", "program": "dft", "energy_above_hull_meV_per_atom": 34, "magnetic_order": "none"}, "notes_on_the_results": {"notes": ["The gap of these bands, 0.47 eV, is well under HSE06's with spin–orbit coupling, 1.75, so a light band's mass is probably too light.", "The remaining notes are on the crystal's structure and ground state.", "The crystal's relaxation moved far from the starting structure.", "The crystal's relaxation began in space group C2/m with 12 atoms in the primitive cell, and ended within 0.03 Å of the higher symmetry of space group Immm.", "In r²SCAN, a gap as narrow as this crystal's is often half the real one, or less."], "on_the_method": {"known_error": "These bands' gap is far from HSE06's, which our tests don't cover, and a light band's mass can then be off by a factor of two or more."}}, "run_times": {"this_property": ["r²SCAN single point with band energies, 2 runs (12 atoms, 128 k-points): 18 s (bands at 1 k-point) and 42 s (bands at 65 k-points) on 4 vCPUs (Intel Xeon).", "r²SCAN single point with band energies, 5 runs (12 atoms, 128 k-points): from 9 s (bands at 320 k-points) to 29 s (bands at 290 k-points) on 16 vCPUs, summing to 87 s.", "BoltzTraP2, band interpolation and Boltzmann transport (12 atoms, 7 bands, 786 irreducible k-points): 33 s on 4 vCPUs (Intel Xeon).", "Together these used 29 vCPU-minutes."]}}